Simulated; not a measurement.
{"formula": "Sr3Ni2P3", "space_group": "Cmcm", "property": "Bader charges", "method": {"name": "r²SCAN, with Bader's analysis of the density", "program": "our DFT code", "known_error": "In our tests on over 100 crystals, our DFT code's and VASP's mean charges of an element differed by 0.01 e in the median, and by about 0.3 e at most, in perchlorates, where our DFT code's match a calculation with all the electrons."}, "notes": ["Sites are numbered by element in the order of the structure's list, and are given only where an element's atoms differ by 0.05 e or more.", "A Bader charge is not an oxidation state: in a salt it's usually smaller, and in an alloy it also counts how the atoms share the space.", "Our own script averages the atoms' charges, and gives any maximum of the density on a bond between two like atoms of a non-metal or metalloid to those atoms.", "Electrons between the atoms, as in an electride, count as an atom's unless the density has a maximum there."], "values": {"mean_charges_e": {"Sr": 1.36, "Ni": -0.28, "P": -1.17}, "charges_of_unlike_sites_e": {"Sr1": 1.3, "Sr2": 1.38, "P1": -1.45, "P2": -1.03}, "mean_basin_volumes_Å3": {"Sr": 18.6, "Ni": 17.2, "P": 25.8}}, "structure": {"cell": {"a": 4.025, "b": 10.996, "c": 15.175}, "sites": [["Sr", "4c", 0, 0.0376, 0.25], ["Sr", "8f", 0, 0.3431, 0.0932], ["Ni", "8f", 0, 0.3735, 0.6192], ["P", "4c", 0, 0.7406, 0.25], ["P", "8f", 0, 0.0709, 0.0573]], "relaxed_in": "r²SCAN", "starting_structure": "a calculated one from the Alexandria database"}, "ground_state": {"method": "r²SCAN", "program": "our DFT code", "energy_above_hull_meV_per_atom": 129, "magnetic_order": "none"}, "run_times": {"this_property": ["Our DFT code, r²SCAN single point with Bader charges (16 atoms, 288 k-points): 16 s on 16 vCPUs (AMD EPYC)."]}}